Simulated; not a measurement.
{"formula": "Pr2Pd2Cd", "space_group": "P4/mbm", "property": "plasma frequency and Fermi velocity", "method": {"name": "r²SCAN", "program": "Our DFT code and BoltzTraP2 26.3.1", "known_error": "In our tests on 28 metals, its plasma frequencies missed the measured ones by 13% in the median and were mostly too high, most of all in the magnets Fe and FeSn, at 1.7 and 2.6 times the measured."}, "notes": ["BoltzTraP2 interpolated the bands from 1440 irreducible k-points. The sums over the Fermi surface are at 300 K, without spin–orbit coupling. The plasma frequency is Drude's, unscreened. All electrons are taken to have one mean free path λ, which isn't calculated. Correlations that make electrons heavier are left out.", "The remaining notes are on the crystal's structure and ground state.", "Pr is calculated as trivalent, with its 4f electrons held in the core, so their moment and levels are left out. Its PAW file is pslibrary's, regenerated with an added f projector that was set by agreement with VASP."], "values": {"plasma_frequency_eV": 3.62, "rms_fermi_velocity_1e5_m_per_s": 4.37, "resistivity_times_mean_free_path_1e-16_ohm_m2": 17.7, "lowest_plasma_frequency_eV": 3.59, "highest_plasma_frequency_eV": 3.67, "resistivity_times_mean_free_path_along_best_axis_1e-16_ohm_m2": 15.6, "resistivity_times_mean_free_path_along_worst_axis_1e-16_ohm_m2": 18.9}, "structure": {"cell": {"a": 7.825, "c": 3.936}, "sites": [["Pr", "4g", 0.1749, 0.6749, 0], ["Pd", "4h", 0.3733, 0.8733, 0.5], ["Cd", "2b", 0, 0, 0.5]], "relaxed_in": "r²SCAN", "starting_structure": "a calculated one from the Materials Project"}, "ground_state": {"method": "r²SCAN", "program": "our DFT code", "energy_above_hull_meV_per_atom": 0, "magnetic_order_without_4f_moments": "none"}, "notes_on_the_results": {"notes": ["The plasma frequency is 3.59 eV in the ab plane and 3.67 along c, with a root mean square of 3.62. On their own k-mesh, these sums have 0.63 states per eV and atom at the Fermi level.", "The resistivity times λ is 18.9 × 10⁻¹⁶ Ω m² in the ab plane and 15.6 along c, with a harmonic mean of 17.7."]}, "run_times": {"this_property": ["Our DFT code, r²SCAN single point with band energies (10 atoms, 180 k-points, bands at 42 k-points): 23 s on 4 vCPUs (AMD EPYC).", "Our DFT code, r²SCAN single point with band energies, 9 runs (10 atoms, 180 k-points): from 12 s (bands at 236 k-points) to 27 s (bands at 720 k-points) on 16 vCPUs (AMD EPYC), summing to 2.9 min.", "BoltzTraP2, band interpolation and Boltzmann transport, 5 runs (10 atoms, 8 bands): from 4 s (42 irreducible k-points) to 15 s (1,440 irreducible k-points) on 4 vCPUs (Intel Xeon), summing to 37 s.", "Together these used 50 vCPU-minutes."]}}